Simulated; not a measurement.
{"formula": "SnS2", "space_group": "P-3m1", "property": "barrier to an ion's migration", "of": {"ion": "S", "charge": -2, "mechanism": "vacancy", "path": "the easiest that leads in all three directions"}, "method": {"name": "r²SCAN+rVV10 in a supercell, on paths from nudged elastic bands in the learned potential PET-OMat", "program": "The DFT code, with UPET 0.3.1 and ASE 3.30 for the paths", "known_error": "For doubly charged ions in crystals without moments we have compared only four barriers with measurements, which plain r²SCAN missed by 0.1 to 0.3 eV, three of them too low."}, "notes": ["The barrier is the least energy, above the lowest form of one isolated vacancy, at which the hops that were found join into one network in three directions. The energy to make the vacancy, its binding to other defects, and zero-point motion are left out.", "The potential's own figures come from structures that the learned potential PET-OMat relaxed and DFT didn't. The potential was trained on PBE, and has no notion of charge.", "Within one search, any second potential only recalculates the energies, with no atom moved, and its figures aren't given here.", "The search follows a limited number of forms and hops, and can miss a lower path.", "Fixed settings of the search for hops, unless a run says otherwise: BFGS relaxes the defect's forms to 0.015 eV/Å or for 150 steps, whichever comes first. Each hop is first relaxed halfway along, in up to 5 of the roomiest ways past the atoms in between. Only hops that may bear on a barrier, and a few more, get a band, by one of those ways. Another way gets one only if its middle lies below that band's top, so a lower way can be missed. A band starts with 5 to 9 images between its ends, and has springs of 1 eV/Å² and the improved tangent. FIRE moves it to 0.3 eV/Å or for 25 steps, and then, with its top image climbing and looser limits for the others, to 0.04 eV/Å or for 80 steps. A band that passes a resting place is split there. A top image that hasn't settled is then moved on its own, by BFGS. A hop is given up if its ends relax to other places, if over 0.12 eV/Å is left on its top image, or if an atom jumps over 2.2 Å between images. In a larger cell BFGS relaxes each form and saddle to 0.01 eV/Å or for 110 steps, with a saddle kept from moving along its band. Any band still running 120 minutes into the search is stopped, and so is any relaxation at 180 minutes.", "Fixed settings of DFT's correction of a hop: it takes up to 10 quasi-Newton steps, which start from the potential's force constants and move no atom over 0.2 Å. They end once the next is predicted to change the energy by under 0.02 eV, or 0.06 after the last that is allowed, and that change is added. A saddle whose first forces reach 0.15 eV/Å (rms) is also tested by a step off it, if any step is left.", "The values leave out spin–orbit coupling.", "The remaining notes are on the crystal's structure and ground state.", "The gap in r²SCAN+rVV10 is typically 20 to 30% too narrow, by our tests."], "caution": "Some of these results are doubtful; see the notes after them.", "structure": {"cell": {"a": 3.661, "c": 5.965}, "sites": [["Sn", "1a", 0, 0, 0], ["S", "2d", "1/3", "2/3", 0.2455]], "relaxed_in": "r²SCAN+rVV10", "starting_structure": "a measured one from the Crystallography Open Database"}, "values": {"barrier_in_all_three_directions_eV": 2.11, "hops_calculated_in_DFT": [{"between": "two S sites", "length_Å": 3.61, "saddle_above_the_lowest_form_eV": 1.35}, {"between": "two S sites", "length_Å": 3.7, "saddle_above_the_lowest_form_eV": 2.11}], "neighbours_of_the_moving_ion": {"at_the_limiting_saddle": "2 Sn at 2.53 to 2.83 Å and 4 S at 3.18 to 3.53 Å", "nearest_other_atom_there": "Sn at 3.58 Å", "nearest_Sn_there_had_they_not_moved": "3.11 to 3.60 Å", "nearest_Sn_when_it_is_on_its_lattice_site": "3 at 2.57 Å"}, "by_the_learned_potential_alone": {"barrier_in_all_three_directions_without_size_correction_eV": 2.18, "energies_along_the_limiting_hop_without_size_correction_eV": [0.0, 0.09, 0.28, 0.11, 0.0, 0.17, 1.53, 2.18, 1.27, 0.19, 0.03], "limiting_hop_bows_by_Å": 0.3}}, "ground_state": {"method": "r²SCAN+rVV10", "program": "dft", "energy_above_hull_meV_per_atom": 0, "magnetic_order": "none"}, "notes_on_the_results": {"notes": ["The supercell has 54 atoms and repeats every 11.0 Å, with the crystal's lattice held. The vacancy is made by removing S²⁻, against a uniform background charge, so no polaron goes with it. PET-MAD was tried first, but didn't reach the saddle of a hop that might decide the barrier.", "The barrier isn't corrected for the strain between the defect and its periodic copies, which is often worth 0.1 eV. The potential's correction, from a cell of 324 atoms (19.0 Å), wasn't applied, since its energies shift there against each other by up to 0.46 eV, which is more than strain would explain, so the cell's size may matter more than usual. By a sum over point charges, the charge's interaction with its copies makes the barrier too high by about 0.4 eV divided by the static permittivity, which wasn't calculated.", "In the potential, and before any correction for the cell's size, the limiting hop has a resting place on the way, 2.18 eV below the saddle.", "On the potential's vacancy and saddle, r²SCAN+rVV10 found forces of 0.36 eV/Å (rms). Relaxing them in r²SCAN+rVV10 moved atoms by up to 0.86 Å. That took 6 steps for the vacancy and 7 steps for the saddle.", "Of 5 candidate hops, the potential has a finished band for 4. With no correction for the cell's size, it has the limiting hop's top at 2.18 eV. The lowest hops that this calculation left to the potential are one of 3.66 Å along a, with its top at 1.30 eV; one of 5.20 Å, at 3.52 eV. Those with no finished band include one of 5.14 Å, whose roughly relaxed middle lies at 2.34 eV.", "The easiest path, which crosses the crystal in the ab plane, takes 1.28 eV with a size correction, by a calculation that rests partly on structures which only the potential PET-MAD relaxed."]}, "run_times": {"this_property": ["The learned potential PET-MAD, relaxations and nudged elastic bands for a vacancy's hops, then single points of the smaller cell in PET-OMat (53 atoms, at least 4 paths, minima and saddles relaxed again with 323 atoms): 12 min on 16 vCPUs (AMD EPYC).", "The learned potential PET-OMat, relaxations and nudged elastic bands for a vacancy's hops, then single points of the smaller cell in PET-MAD (53 atoms, at least 4 paths, minima and saddles relaxed again with 323 atoms): 8.8 min on 16 vCPUs (AMD EPYC).", "The learned potential PET-OMat, finite-difference Hessian to precondition DFT's steps, 3 runs (53 atoms): 19 to 21 s each on 4 vCPUs (Intel Xeon), summing to 60 s.", "r²SCAN+rVV10 single point, 20 runs (53 atoms, 1 k-point, charged cell): 13 to 25 s each on 4 vCPUs (AMD EPYC), summing to 5.6 min.", "Together these used 5.9 vCPU-hours."]}}